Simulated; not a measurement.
{"material": "monolayer PtS₂ on Sc(0001)", "family": "contacts to monolayer semiconductors", "design": {"channel": "PtS2", "contact": "Sc", "face": null}, "method": "r²SCAN+rVV10 with PAW at 420 eV and 0.1 eV of Gaussian smearing relaxes one sheet on a slab at least 6.5 Å thick, from a structure that the learned potential PET-MAD has chosen and relaxed. A metal's values are the mean of two thicknesses. The free sheet's band edges are HSE06's, with spin–orbit shifts from r²SCAN in VASP.", "check_against_measurements": {"summary": "Against published spectra of 18 monolayers on clean conductors (such as those of Bruix et al.), hole barriers were 0.20 eV off (root mean square, and 0.64 at worst), and the change from one channel to another 0.13 eV off, while three monolayer transistors' electron barriers (Xing et al. and Liu et al.) were 0.16 to 0.63 eV under the calculated ones. The change from one contact to another is much less sure: in those spectra it was 0.23 eV off, no better than predicting no change (0.20), and in devices, mostly of thicker flakes that were calculated as one sheet, it was 0.34 eV off against 0.42, a gain that rests on one laboratory's series, with only 5 of 14 large calculated changes measured at half their size or more. One more measured contact gave no result, as its relaxation didn't settle. A later comparison, with one spectrum each of MoSSe, WSSe, PtTe₂, phosphorene, arsenene and PbI₂ (such as that of Sakano et al.), was worse: their hole barriers were 0.38 eV off (0.73 for phosphorene), and a change of channel 0.41 eV, against 0.73 for predicting none. Beyond those, only the dichalcogenides of Mo and W, PtSe₂, InSe and GaSe were compared. The other properties, the metallic compounds and most of the other contacts weren't.", "properties": {"electron barrier": {"bar": "missed, with an error of 0.23 eV in a change of contact in spectra, against 0.20 for predicting no change, though it met the bar in devices and, over all the spectra, for a change of channel", "least_change_taken_as_resolved": "0.45 eV"}, "hole barrier": {"bar": "missed, with an error of 0.23 eV in a change of contact in spectra, against 0.20 for predicting no change, though it met the bar in devices and, over all the spectra, for a change of channel", "least_change_taken_as_resolved": "0.45 eV"}}, "failed": {"a barrier's change between two contacts, against spectra": "an error in a change of 0.23 eV, against a bar of 0.40 and 0.20 for predicting no change, though it beat that against devices"}}, "no_result": "The atoms were still rearranging after 58 steps of relaxation.", "run_times": ["starting structure from the learned potential PET-MAD, 2 runs (88 to 101 atoms): 106 to 152 s each on 16 vCPUs (AMD EPYC, Intel Xeon).", "r²SCAN+rVV10 relaxation in our DFT code, 3 runs (88 atoms): 2,745 to 3,869 s each on 16 vCPUs (AMD EPYC).", "r²SCAN+rVV10 relaxation in our DFT code, 2 runs (101 atoms): 585 to 3,116 s each on 60 vCPUs (AMD EPYC, Intel Xeon).", "r²SCAN+rVV10 single point in our DFT code (101 atoms): 187 s on 60 vCPUs (AMD EPYC).", "r²SCAN+rVV10 single points on the whole and its two parts in our DFT code (101 atoms): 499 s on 60 vCPUs (Intel Xeon)."]}